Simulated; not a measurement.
{"formula": "K4CeTb3S8", "space_group": "R-3m", "property": "effective masses", "method": {"name": "r²SCAN+rVV10 without spin–orbit coupling or phonons, as the bare bands' conductivity masses, averaged over each edge's carriers at 300 K", "program": "Our DFT code and BoltzTraP2 26.3.1", "known_error": "We have no test on magnets or on bands as narrow as its holes', whose masses depend strongly on the functional, and whose real carriers often hop as small polarons."}, "notes": ["A carrier's mass is the harmonic mean over directions.", "The distance to the next band is the least at one k-point, among the states within 0.1 eV of the edge.", "A density-of-states mass is that of one band with both spins which would hold as many carriers.", "Real 4f levels, which are left out, can lie within the gap, and then take the place of a band edge.", "The moments are held in their order, which a real crystal may have lost at 300 K. Another order, even of nearly the same energy, can halve or double a heavy mass.", "Values are capped at 50 mₑ. A heavier mass is only rough, and the interpolation's noise can make it far too light.", "The calculated cell is nearly 4 copies of a smaller one. That folds the bands, so the next band can be the same one, brought from another wavevector.", "The remaining notes are on the crystal's structure and ground state.", "Tb is calculated as trivalent, with its 4f electrons held in the core, so their moment and levels are left out. Its PAW file is pslibrary's, regenerated with an added f projector that was set by agreement with VASP.", "r²SCAN leaves the 4f electron of trivalent Ce at the Fermi level, which can make an insulator a metal. A partly filled 4f shell has several states in r²SCAN, and a calculation can end in one that is up to 0.1 eV per atom above the lowest.", "Beside the open 4f shell of trivalent Ce, Eu or Yb, the gap in r²SCAN+rVV10 usually opens at the 4f levels, and was 4 to 8 times too narrow in our tests on five oxides.", "r²SCAN+rVV10 can choose the wrong magnetic order, or give one to a crystal that really has none."], "caution": "Some of these results are doubtful; see the notes after them.", "structure": {"cell": {"a": 8.166, "c": 21.801}, "sites": [["K", "3a", 0, 0, 0], ["K", "9e", 0.5, 0, 0], ["Ce", "3b", 0, 0, 0.5], ["Tb", "9d", 0.5, 0, 0.5], ["S", "6c", 0, 0, 0.2348], ["S", "18h", 0.1627, 0.8373, 0.0977]], "relaxed_in": "r²SCAN+rVV10", "starting_structure": "a calculated one from the Alexandria database"}, "values": {"electron_mass_mₑ": 0.66, "electron_masses_by_direction_mₑ": {"in the ab plane": 0.61, "along c": 0.8}, "electron_density_of_states_mass_mₑ": 0.84, "effective_density_of_conduction_states_at_300_K_per_cm3": 1.9e+19, "distance_to_the_next_conduction_band_of_its_spin_eV": 0.0, "distance_to_the_conduction_bottom_of_the_other_spin_eV": 0.04, "hole_mass_mₑ": "over 50", "hole_masses_by_direction_mₑ": {"in the ab plane": "over 50", "along c": "over 50"}, "hole_density_of_states_mass_mₑ": 17, "effective_density_of_valence_states_at_300_K_per_cm3": 1.7e+21, "distance_to_the_next_valence_band_of_its_spin_eV": 2.02, "distance_to_the_valence_top_of_the_other_spin_eV": 2.0}, "ground_state": {"method": "r²SCAN+rVV10", "program": "our DFT code", "energy_above_hull_meV_per_atom": 4, "magnetic_order_without_the_4f_moments_of_Tb": "ferromagnetic", "kind_of_order_is_decided_in_this_method": false}, "notes_on_the_results": {"notes": ["Two bands of one spin meet at the conduction bottom, to within 5 meV.", "Holes: 630 mₑ in the ab plane and 5300 along c, with a harmonic mean of 900. Their density-of-states mass, that of one band with both spins which would hold as many carriers as all their valleys do, is 16.8 mₑ. At the edge's own wavevector, the next band of its spin lies 2.02 eV lower. Among the states within 0.1 eV of the edge, that vertical distance is no smaller. The other spin's edge lies about 2.00 eV lower.", "The gap of these bands, 0.66 eV, is well under HSE06's, 2.81, so their edges may be other states than the real ones, or have other shapes.", "The conduction band may be cerium's 4f, which r²SCAN misplaces.", "The remaining notes are on the crystal's structure and ground state.", "The magnetic order is undecided, since the lowest states are too close to rank with confidence. The spins lie 8.2 Å or more apart and hardly couple, so they would be paramagnetic at all but the lowest temperatures."]}, "run_times": {"this_property": ["Our DFT code, r²SCAN+rVV10 single point with band energies, 6 runs (16 atoms, 128 k-points, spin-polarised): from 35 s (bands at 93 k-points) to 2.7 min (bands at 320 k-points) on 16 vCPUs, summing to 8.6 min.", "BoltzTraP2, band interpolation and Boltzmann transport (16 atoms, 7 bands, 256 irreducible k-points): 9 s on 4 vCPUs (AMD EPYC).", "Together these used 2.3 vCPU-hours."]}}